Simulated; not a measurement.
{"formula": "CsKS3", "space_group": "Cmc2_1", "property": "relaxed structure and formation energy", "method": {"name": "r²SCAN+rVV10", "program": "dft"}, "notes": ["A learned potential took the relaxation's first steps, and DFT finished it. No distortion of lower symmetry was looked for, except any that an order of spins or orbitals brings, so the crystal may be unstable against one.", "The hull is built from a list of measured and predicted phases of these elements, in the same method. Most of those were relaxed by a learned potential and then loosely by DFT, which in a few left the potential's cell as it was.", "A label such as S1 counts that element's sites, in the structure's order.", "The formation energy is relative to bcc Cs, bcc K and orthorhombic S₈.", "Our list of phases has no other structure of this formula, so none was compared.", "The gap in r²SCAN+rVV10 is typically 20 to 30% too narrow, by our tests."], "values": {"formation_energy_eV_per_atom": -0.998, "energy_above_hull_meV_per_atom": 0, "cohesive_energy_eV_per_atom": 3.18, "band_gap_eV": 1.7, "gap_is_direct": false, "least_direct_gap_eV": 1.81, "density_g_per_cm3": 2.99, "volume_Å3_per_atom": 29.79, "magnetic_order": "none", "dimensions_of_bonding": 3, "is_polar": true, "nearest_neighbours_Å": {"S–S": 2.09, "K–S": 3.16, "Cs–S": 3.41}, "neighbours": {"Cs": "8 S at 3.41 to 3.80 Å and 1 K at 3.79 Å [2 more S at 4.36 Å]", "K": "8 S at 3.16 to 3.60 Å [3 more S at 4.29 to 4.33 Å]", "S1": "2 S at 2.09 Å (105° apart), 2 K at 3.16 and 3.60 Å and 2 Cs at 3.43 and 3.80 Å", "S2": "1 S at 2.09 Å, 3 K (1 at 3.30, 1 at 3.32 and 1 at 3.45 Å) and 3 Cs (1 at 3.41, 1 at 3.49 and 1 at 3.54 Å)"}, "shortest_distances_of_other_pairs_Å": {"Cs–Cs": 3.99}, "lowest_mixture_of_other_formulas": [{"formula": "Cs2S3", "space_group": "Cmc2_1", "share_of_atoms": 0.5, "formation_energy_eV_per_atom": -1.021, "structure_is_from": "the Materials Project"}, {"formula": "K2S3", "space_group": "Cmc2_1", "share_of_atoms": 0.5, "formation_energy_eV_per_atom": -0.972, "structure_is_from": "the Materials Project"}], "energy_above_that_mixture_meV_per_atom": -2}, "structure": {"cell": {"a": 7.742, "b": 10.09, "c": 7.626}, "sites": [["Cs", "4a", 0, 0.0584, 0], ["K", "4a", 0, 0.3944, 0.2217], ["S", "4a", 0, 0.2941, 0.6752], ["S", "8b", 0.2138, 0.3353, 0.8327]], "relaxed_in": "r²SCAN+rVV10", "before_relaxation": {"source": "a calculated one, made by putting other elements into a structure from the Materials Project or the Crystallography Open Database and relaxing it with the learned potential PET-OMat", "space_group": "Cmc2_1", "cell": {"a": 7.814, "b": 10.318, "c": 7.997}, "sites": [["Cs", "4a", 0, 0.0636, 0], ["K", "4a", 0, 0.3958, 0.2317], ["S", "4a", 0, 0.2971, 0.6865], ["S", "8b", 0.2152, 0.3359, 0.8338]]}}, "notes_on_the_results": {"notes": ["No moments survive from a start with parallel spins.", "The band gap is indirect, from a point near k = (0.51, 0, 0) to the zone-boundary point k = (0, 1, 0). The least direct gap lies at the zone-boundary point k = (0, 1, 0). Here k is in the reciprocal axes of the conventional cell."], "on_the_method": {"known_error": "On compounds with a large volume per atom in our tests, it missed measured formation enthalpies by 0.06 eV per atom and volumes by 1.7% on average. Its competing phases and elements may have used any of our builds. Put on one zero, their energies agreed within 0.13 meV per atom in nine of ten, but about one magnetic run in fifty ended in another state."}}, "run_times": {"relaxation_and_ground_state": ["The learned potential PET-MAD, first guess at the structure, which DFT may not use (10 atoms): 12 s on 4 vCPUs (AMD EPYC).", "r²SCAN+rVV10 single point, 2 runs (10 atoms): 22 s (32 k-points, spin-polarised) and 25 s (128 k-points) on 4 vCPUs (Intel Xeon).", "r²SCAN+rVV10 relaxation (10 atoms, 32 k-points, 6 steps): 25 s on 4 vCPUs (Intel Xeon).", "r²SCAN+rVV10 single point with band energies (10 atoms, 36 k-points, bands at 53 k-points): 6 s on 16 vCPUs (Intel Xeon).", "r²SCAN+rVV10 single point with band energies (10 atoms, 36 k-points, bands at 11 k-points): 14 s on 4 vCPUs (Intel Xeon).", "Together these used 8.1 vCPU-minutes."]}}